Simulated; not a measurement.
{"material": "amorphous SiO₂/largely crystalline HfO₂ with an oxide layer of 75% P and 25% Po", "family": "dipole layers between amorphous silica and largely crystalline hafnia", "design": {"dopant": "P", "codopant": "Po", "share": 25}, "added_cations_1e14_per_cm2": {"P": 5.44, "Po": 1.81}, "method": "Learned potentials made this structure. NEP89 quenched the two films, and PET-MAD relaxed them, and then, with every mass set to 25 u, melted the middle of the stack at 5000 K, held it at 3200 K for 4.5 ps, cooled it to 1400 K in 9 ps and then to 100 K, and relaxed it. r²SCAN at 500 eV (PAW, Γ point, dipole correction) then relaxed it for up to 12 steps, towards 0.12 eV/Å. Atoms tagged 0 stayed where the potentials put them, and those tagged 2 moved as one body. The undoped stacks' and crystalline oxides' values were calculated beforehand in the DFT code, with the same PAW files. A threshold shift is the vacuum step of a blank, which is the same stack with a layer of HfO₂, less this stack's. In trials with P alone, no chain of bonds joined the silica to the hafnia in 3 of 16 cells. The shift of such a cell is that of two separate faces with the oxide between them, and not of a bonded gate stack.", "check_against_measurements": "This method missed its check: for six elements, differences between mean shifts were 0.32 V off, where 0.25 was allowed and predicting no change gives 0.44. That supports a large change's direction, and not its size. The other quantities are unchecked. No measured shift was compared for P. No measured shift was compared for Po.", "limits": "There is no silicon channel, gate metal or fixed charge, and the layer was put at the interface by hand. The potentials have no explicit long-range electrostatics. PET-MAD's energies favour large dipoles more than r²SCAN's do, so it probably exaggerates differences between layers. The slab's free faces can set its gap. The melt's height is fixed by an assumed volume for each oxide, which the added thickness mostly repeats.", "note": "This is one small glass. Its step scatters from glass to glass by 0.6 to 1.2 V, depending on the layer, so only the mean of many is a prediction. A state's shares are as the DFT code divides it among the atoms, and another division would give other shares.", "zero_of_the_shifts": "The blank only adds HfO₂ to HfO₂, which should shift nothing, yet its vacuum step lies 0.26 ± 0.05 V from that of the stack with no layer, for an unknown cause. So the zero of these shifts is unsure by about that much, and those from the blank were mostly more negative than the measured ones.", "threshold_shift_of_all_cells_V": {"mean": -1.216, "standard_error": 0.086, "cells": 121, "mean_from_the_stack_with_no_layer": -0.967}, "r2SCAN": {"vacuum_step_hafnia_less_silica_eV": -1.677, "slab_gap_eV": 2.777, "highest_filled_state_shares": {"O": 0.95, "Si": 0.01, "Hf": 0.0, "P": 0.04, "Po": 0.0}, "lowest_empty_state_shares": {"O": 0.46, "Si": 0.01, "Hf": 0.01, "P": 0.02, "Po": 0.5}, "threshold_shift_V": 0.032, "largest_force_left_eV_per_angstrom": 0.932, "dopants": {"P": {"effective_coordination_number": 3.85, "oxygen_bond_angstrom": 1.539, "share_of_its_oxygens_on_Si": 0.1, "share_of_its_oxygens_on_Hf": 0.48}, "Po": {"effective_coordination_number": 3.21, "oxygen_bond_angstrom": 2.083, "share_of_its_oxygens_on_Si": 0.38, "share_of_its_oxygens_on_Hf": 0.12}}, "Si_O_Si_bridges": 45, "oxygens_on_one_Si": 6, "O_O_bonds": 0}, "structure_from_the_learned_potentials": {"cell_angstrom": [10.5, 10.5, 30.0], "elements": "O O O O O O Si Si Si O O O Si O Si Si Si Si O O O O O Si O O O Si O O Si O O O Si O O O Si O O Si O O O O O Si Si O Si O O O O O Si O O Si O Si O Si Si Si O O Si O O O O Hf Hf O Hf Hf O O Hf O O O Hf O O O O O O O Hf O Hf O O O O O Hf Hf O O O Hf Hf Hf O Hf O Hf O O O Hf O Hf O O O O O Hf O O O O O Hf O O Hf O Hf O O O Hf O O Hf Hf O P O O P O O P O P O O O O O O P Po O O O O Po O O O O P", "tags": "110011000000110100011000011101011011011011000001000010111000010101010111122221121222212121222121212221222112111121121212212111122212111111112212111111111111111111111111111", "positions_angstrom": [[0.846, 2.888, 16.887], [2.294, 4.901, 13.096], [2.245, 6.961, 5.876], [9.739, 0.756, 5.09], [0.947, 1.481, 11.03], [7.383, 10.077, 9.815], [4.377, 3.445, 6.658], [8.325, 4.834, 6.438], [2.793, 5.748, 6.805], [3.972, 4.904, 6.026], [1.731, 2.239, 8.728], [9.006, 8.667, 5.418], [6.796, 1.418, 13.198], [2.275, 9.836, 11.577], [6.05, 4.673, 8.666], [8.306, 0.243, 11.009], [5.438, 9.182, 6.494], [8.047, 7.608, 6.215], [8.058, 1.578, 6.861], [2.931, 3.178, 11.099], [3.815, 8.078, 10.166], [2.16, 9.079, 7.627], [0.265, 2.458, 6.666], [9.608, 6.411, 8.449], [4.755, 3.789, 8.218], [6.906, 3.861, 9.778], [0.066, 5.893, 12.35], [0.815, 10.385, 11.03], [3.973, 8.956, 5.819], [8.763, 4.155, 11.625], [6.451, 1.424, 6.738], [8.473, 1.801, 10.507], [0.163, 4.792, 14.823], [10.213, 9.863, 7.297], [9.995, 5.036, 11.106], [0.6, 4.058, 10.407], [1.187, 9.284, 5.22], [5.534, 6.058, 9.339], [3.276, 4.577, 11.846], [9.506, 5.06, 7.551], [9.463, 6.084, 10.001], [0.945, 5.596, 13.677], [5.422, 9.258, 8.137], [1.712, 4.614, 7.277], [3.032, 2.526, 6.544], [6.487, 8.022, 6.088], [5.645, 2.652, 6.026], [4.009, 6.598, 9.582], [9.346, 2.083, 6.0], [3.34, 6.514, 8.117], [2.411, 8.58, 6.091], [6.914, 4.845, 7.285], [1.378, 7.075, 14.373], [8.411, 7.38, 7.824], [0.709, 9.607, 9.65], [9.754, 10.141, 11.499], [1.569, 2.75, 10.293], [0.404, 7.352, 8.22], [8.251, 6.157, 5.501], [1.647, 2.975, 7.299], [6.047, 0.08, 5.935], [3.791, 9.318, 11.2], [5.942, 1.275, 8.271], [7.684, 3.136, 10.995], [10.173, 9.781, 5.676], [5.884, 10.393, 9.215], [8.738, 3.546, 5.517], [4.768, 10.417, 10.437], [0.667, 8.96, 8.241], [3.251, 5.68, 10.681], [3.619, 9.166, 18.898], [4.782, 4.6, 12.525], [10.481, 6.694, 19.12], [1.988, 4.426, 23.378], [8.985, 4.42, 23.384], [0.236, 0.285, 23.086], [0.241, 7.01, 24.479], [7.366, 8.278, 20.795], [5.718, 9.433, 21.114], [7.239, 5.536, 23.099], [8.904, 0.321, 19.413], [7.239, 0.286, 23.093], [5.49, 5.866, 24.91], [0.22, 3.007, 22.895], [3.737, 1.757, 24.479], [9.004, 6.932, 21.208], [1.986, 0.617, 24.896], [2.447, 3.218, 18.777], [5.484, 3.054, 24.863], [1.652, 9.459, 20.993], [1.996, 8.31, 24.842], [3.755, 8.259, 22.891], [0.232, 1.758, 24.478], [0.152, 9.594, 15.766], [3.746, 7.012, 24.478], [0.031, 4.194, 19.444], [8.991, 8.307, 24.856], [7.76, 1.505, 14.546], [1.992, 5.87, 24.902], [1.979, 3.057, 24.845], [5.491, 9.672, 23.374], [0.283, 7.961, 20.821], [8.987, 0.612, 24.904], [3.74, 0.286, 23.084], [5.496, 8.308, 24.854], [7.341, 2.921, 20.743], [5.605, 10.409, 19.195], [5.49, 4.421, 23.387], [5.124, 4.385, 17.345], [3.62, 3.088, 20.74], [1.706, 6.679, 21.082], [8.914, 5.534, 19.783], [5.482, 0.612, 24.902], [7.027, 1.374, 19.46], [3.804, 5.057, 19.797], [7.235, 1.758, 24.486], [0.21, 1.908, 14.058], [8.986, 9.671, 23.377], [4.204, 1.281, 19.879], [8.994, 5.864, 24.908], [3.745, 3.008, 22.898], [8.994, 1.711, 20.948], [3.743, 5.534, 23.094], [2.278, 0.325, 19.712], [8.144, 9.505, 16.023], [5.534, 3.823, 21.117], [7.369, 4.219, 19.15], [8.978, 3.055, 24.862], [7.233, 3.005, 22.901], [1.989, 9.676, 23.371], [9.093, 9.494, 21.059], [0.237, 5.533, 23.093], [5.567, 5.375, 19.001], [1.897, 4.125, 21.258], [0.296, 2.666, 20.794], [8.884, 4.214, 21.306], [6.822, 4.997, 14.073], [4.878, 7.175, 18.03], [6.346, 0.119, 15.52], [6.987, 6.632, 19.699], [0.235, 8.257, 22.893], [7.243, 7.012, 24.485], [1.709, 5.441, 19.615], [7.245, 8.256, 22.896], [2.172, 2.464, 17.444], [3.262, 2.975, 16.398], [6.605, 7.66, 12.443], [4.765, 3.434, 16.208], [4.528, 4.361, 14.954], [7.385, 0.189, 12.319], [5.397, 5.176, 13.847], [0.366, 1.023, 19.476], [5.542, 8.049, 13.365], [2.383, 0.978, 17.672], [6.708, 2.703, 12.217], [9.805, 9.205, 18.055], [5.696, 2.3, 16.122], [5.823, 8.827, 14.653], [5.446, 0.896, 13.885], [3.568, 7.934, 17.965], [9.69, 2.859, 15.293], [9.24, 0.89, 17.209], [4.329, 8.788, 12.665], [2.412, 6.954, 18.291], [3.055, 8.406, 16.523], [1.042, 7.727, 16.266], [7.401, 9.39, 19.118], [2.092, 1.694, 21.16], [4.814, 6.65, 13.967], [5.497, 10.366, 17.259], [9.411, 9.928, 16.735]]}, "structure_after_r2SCAN": {"cell_angstrom": [10.5, 10.5, 30.0], "elements": "O O O O O O Si Si Si O O O Si O Si Si Si Si O O O O O Si O O O Si O O Si O O O Si O O O Si O O Si O O O O O Si Si O Si O O O O O Si O O Si O Si O Si Si Si O O Si O O O O Hf Hf O Hf Hf O O Hf O O O Hf O O O O O O O Hf O Hf O O O O O Hf Hf O O O Hf Hf Hf O Hf O Hf O O O Hf O Hf O O O O O Hf O O O O O Hf O O Hf O Hf O O O Hf O O Hf Hf O P O O P O O P O P O O O O O O P Po O O O O Po O O O O P", "tags": "110011000000110100011000011101011011011011000001000010111000010101010111122221121222212121222121212221222112111121121212212111122212111111112212111111111111111111111111111", "positions_angstrom": [[0.153, 2.88, 16.333], [2.214, 5.123, 13.027], [2.245, 6.961, 5.876], [9.739, 0.756, 5.09], [0.938, 1.431, 11.029], [7.345, 10.086, 9.899], [4.377, 3.445, 6.658], [8.325, 4.834, 6.438], [2.793, 5.748, 6.805], [3.972, 4.904, 6.026], [1.731, 2.239, 8.728], [9.006, 8.667, 5.418], [6.717, 1.398, 13.21], [2.278, 9.799, 11.576], [6.05, 4.673, 8.666], [8.314, 0.216, 11.079], [5.438, 9.182, 6.494], [8.047, 7.608, 6.215], [8.058, 1.578, 6.861], [2.785, 3.236, 11.125], [3.84, 8.09, 10.124], [2.16, 9.079, 7.627], [0.265, 2.458, 6.666], [9.608, 6.411, 8.449], [4.755, 3.789, 8.218], [6.868, 3.754, 9.712], [-0.127, 5.874, 12.284], [0.815, 10.34, 11.04], [3.973, 8.956, 5.819], [8.525, 4.226, 11.604], [6.451, 1.424, 6.738], [8.489, 1.775, 10.59], [0.238, 5.51, 14.967], [10.213, 9.863, 7.297], [9.829, 4.984, 11.068], [0.415, 3.976, 10.392], [1.187, 9.284, 5.22], [5.539, 6.036, 9.39], [3.176, 4.645, 11.809], [9.506, 5.06, 7.551], [9.372, 6.073, 9.974], [0.905, 5.941, 13.518], [5.422, 9.258, 8.137], [1.712, 4.614, 7.277], [3.032, 2.526, 6.544], [6.487, 8.022, 6.088], [5.645, 2.652, 6.026], [4.014, 6.602, 9.564], [9.346, 2.083, 6.0], [3.34, 6.514, 8.117], [2.411, 8.58, 6.091], [6.914, 4.845, 7.285], [1.216, 7.558, 13.875], [8.411, 7.38, 7.824], [0.69, 9.583, 9.658], [9.763, 10.085, 11.54], [1.472, 2.735, 10.286], [0.404, 7.352, 8.22], [8.251, 6.157, 5.501], [1.647, 2.975, 7.299], [6.047, 0.08, 5.935], [3.796, 9.308, 11.178], [5.942, 1.275, 8.271], [7.587, 3.072, 10.976], [10.173, 9.781, 5.676], [5.878, 10.398, 9.218], [8.738, 3.546, 5.517], [4.762, 10.432, 10.445], [0.667, 8.96, 8.241], [3.186, 5.712, 10.628], [2.71, 9.347, 18.639], [4.69, 4.605, 12.485], [9.49, 6.884, 18.687], [0.991, 4.712, 23.083], [7.988, 4.705, 23.089], [-0.76, 0.57, 22.791], [-0.755, 7.295, 24.184], [6.379, 8.501, 20.537], [4.716, 9.672, 20.832], [6.242, 5.821, 22.804], [7.908, 0.595, 19.283], [6.242, 0.572, 22.798], [4.494, 6.151, 24.615], [-0.776, 3.292, 22.6], [2.741, 2.042, 24.184], [8.071, 7.222, 20.837], [0.99, 0.902, 24.601], [1.551, 3.394, 18.359], [4.488, 3.34, 24.568], [0.669, 9.758, 20.723], [1.0, 8.595, 24.547], [2.758, 8.544, 22.596], [-0.764, 2.043, 24.183], [-0.448, 9.756, 16.035], [2.749, 7.297, 24.183], [-0.945, 4.412, 19.086], [7.995, 8.592, 24.561], [7.593, 1.76, 14.583], [0.995, 6.155, 24.607], [0.983, 3.342, 24.55], [4.495, 9.957, 23.079], [-0.742, 8.302, 20.382], [7.991, 0.897, 24.609], [2.744, 0.572, 22.789], [4.499, 8.593, 24.559], [6.377, 3.206, 20.479], [4.605, 10.635, 18.995], [4.494, 4.706, 23.092], [4.209, 4.376, 17.3], [2.614, 3.36, 20.442], [0.666, 7.003, 20.675], [7.952, 5.785, 19.446], [4.486, 0.897, 24.607], [6.012, 1.612, 19.289], [2.748, 5.303, 19.497], [6.239, 2.043, 24.191], [-0.374, 2.913, 13.411], [7.99, 9.956, 23.082], [3.22, 1.54, 19.62], [7.998, 6.15, 24.613], [2.749, 3.293, 22.603], [8.012, 2.007, 20.746], [2.746, 5.819, 22.799], [1.261, 0.614, 19.446], [7.602, 9.156, 16.17], [4.557, 4.168, 20.742], [6.454, 4.442, 18.855], [7.982, 3.34, 24.567], [6.237, 3.29, 22.606], [0.993, 9.961, 23.076], [8.067, 9.775, 20.888], [-0.759, 5.818, 22.798], [4.597, 5.536, 18.867], [0.885, 4.416, 20.935], [-0.7, 2.973, 20.518], [7.941, 4.502, 21.006], [6.572, 4.819, 14.233], [3.968, 7.295, 17.855], [6.008, 0.087, 15.649], [5.987, 6.816, 19.54], [-0.761, 8.542, 22.598], [6.247, 7.297, 24.19], [0.706, 5.718, 19.27], [6.248, 8.541, 22.601], [1.424, 2.54, 17.078], [2.643, 2.917, 16.094], [6.662, 7.68, 12.772], [4.153, 3.424, 16.118], [4.135, 4.364, 14.847], [7.477, 0.181, 12.453], [5.183, 5.106, 13.88], [-0.631, 1.372, 19.196], [5.448, 8.023, 13.49], [1.535, 1.068, 17.394], [6.555, 2.615, 12.146], [9.114, 9.437, 18.336], [5.142, 2.352, 16.098], [5.467, 8.805, 14.793], [5.387, 0.812, 13.873], [2.713, 8.133, 17.692], [9.117, 3.425, 14.898], [8.122, 0.788, 17.136], [4.338, 8.71, 12.608], [1.456, 7.204, 17.912], [2.391, 8.561, 16.212], [0.487, 7.753, 15.756], [6.452, 9.63, 18.9], [1.101, 1.996, 20.868], [4.699, 6.602, 13.986], [4.719, 10.427, 17.038], [8.743, 9.865, 16.87]]}, "run_times": ["melt and quench of 2 cells with the learned potential PET-MAD, 64 runs (171 atoms): 2,550 to 6,141 s each on 4 vCPUs (AMD EPYC, Intel Xeon).", "r²SCAN relaxation, 126 runs (171 atoms): 370 to 3,231 s each on 16 vCPUs (AMD EPYC, Intel Xeon).", "HSE06 single point, 4 runs (171 atoms): 713 to 1,000 s each on 16 vCPUs (AMD EPYC)."]}